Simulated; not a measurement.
{"molecule": "HfCl3", "what": "The cross section and rate for the ionisation of hafnium trichloride by electrons, with its polarisability, in the gas", "formula": "Cl3Hf", "about": "Each species is calculated as one molecule in vacuum, in its lowest form found. Molecules are chosen to fill series, and some have never been made.", "series": ["The ions of MCl3, in the gas", "The ions of HfCl2X, in the gas", "The ions of HfX3, in the gas", "The ions of HfCp₃₋ₙClₙ, in the gas", "The ions of HfH₃₋ₙClₙ, in the gas", "The ions of HfMe₃₋ₙClₙ, in the gas", "The ions of HfF₃₋ₙClₙ, in the gas", "The ions of HfClₙ, in the gas", "The ions of HfCl₃₋ₙBrₙ, in the gas", "The ions of HfCl₃₋ₙIₙ, in the gas", "The ions of HfCl₃₋ₙ(NH2)ₙ, in the gas", "The ions of HfCl₃₋ₙ(NMe2)ₙ, in the gas", "The ions of HfCl₃₋ₙ(NEtMe)ₙ, in the gas", "The ions of HfCl₃₋ₙ(NEt2)ₙ, in the gas", "The ions of HfCl₃₋ₙ(OH)ₙ, in the gas", "The ions of HfCl₃₋ₙ(OMe)ₙ, in the gas", "The ions of HfCl₃₋ₙ(OEt)ₙ, in the gas", "The ions of HfCl₃₋ₙ(OiPr)ₙ, in the gas", "The ions of HfCl₃₋ₙ(OtBu)ₙ, in the gas"], "method": {"structure": "The lowest form found of the neutral, a doublet, from starts that the learned potential OrbMol-v2 proposed. It was relaxed in ωB97X-D3(BJ), in PySCF.", "cross_section": "The binary-encounter-Bethe (BEB) model of Kim and Rudd (Phys. Rev. A 50, 3954), a formula with no fitted constant, on the binding and kinetic energies of Hartree–Fock orbitals from PySCF 2.15.1. Those are in def2-TZVP. The level with the largest share (100%) of the orbital that ωB97X-D3(BJ)'s ion lacks is moved to ωB97M-V's vertical ionisation energy, as is any that lies above that, and the others keep Hartree–Fock's energies, which are often too deep. The rates depend strongly on those levels, so they're rougher than the peak. It's the total over all the ions that a collision gives, but leaves out excitation followed by autoionisation. Orbitals of like energies are listed together. Atoms beyond Ne have that basis uncontracted, and SBKJC core potentials, after Huo and Kim (Chem. Phys. Lett. 319, 576). Ionisation from those cores is left out.", "on_G₀W₀'s_levels": "The same sum, on ωB97X-D3(BJ)'s orbitals in that basis, with their binding energies from PySCF's G₀W₀ (density-fitted, by analytic continuation), and with no level moved. Each estimates a band of the photoelectron spectrum, without spin–orbit coupling, though beyond about 20 eV a real band often breaks up into satellites. Levels that DFT puts deeper than 40 eV only keep DFT's energies, and are marked so. A level's make-up is Löwdin's, in the free atoms' orbitals. Each spin has levels of its own, which only roughly stand for the ion's multiplets.", "dipole_and_polarisability": "ωB97M-V without its VV10 term, in PySCF, with all electrons in x2c-TZVPPall and diffuse functions. The polarisability is the electronic part alone, from the dipole in small static fields."}, "checks_against_measurements": ["On 1 measured peak cross section of a transition metal's compound, BEB on Hartree–Fock's levels is off by 0.30 Å² (2.0%), but that is too few to judge. BEB on G₀W₀'s levels is off by 9.7%.", "The rates, and the cross sections away from the peak, aren't checked.", "On 23 measured first photoelectron bands of transition metals' compounds (mostly closed shells), G₀W₀ is off by a mean of 0.25 eV (2.6%) and at most 0.7 eV, which passes the limit of 5% that was set beforehand. Their deeper levels aren't checked.", "On 16 measured polarisabilities (of hydrides, halides, three metallocenes and OsO4), ωB97M-V is off by a mean of 0.31 Å³ (3.6%), which passes the limit of 6% that was set beforehand, as do its trends. It had no case like this one, so this counts as unchecked."], "vertical_ionisation_energy_eV": {"ωB97M-V": 8.03, "PBE0-D3(BJ)": 8.06, "r²SCAN-D4": 8.1, "B2GP-PLYP-D3(BJ)": 8.01, "CCSD(T)": 8.01}, "Hartree–Fock_orbitals_[binding_eV,kinetic_eV,electrons]": [[9.2, 27.1, 1, "moved to the ionisation energy"], [12.8, 23.3, 2], [13.3, 22.4, 10], [14.3, 25.2, 4], [15.0, 23.5, 2], [29.5, 15.8, 6], [45.4, 44.6, 1], [46.7, 42.8, 5], [83.2, 33.1, 2]], "BEB_cross_section_Å²": {"10 eV": 0.248, "12 eV": 0.483, "15 eV": 1.72, "20 eV": 5.14, "30 eV": 9.28, "50 eV": 12.4, "70 eV": 13.0, "100 eV": 12.5, "200 eV": 9.69, "500 eV": 5.59, "1000 eV": 3.36}, "its_peak": {"eV": 70, "Å²": 13.0}, "BEB_rate_coefficient_for_Maxwellian_electrons_m³_per_s": {"kT = 2 eV": {"value": 3.7e-16, "with_the_methods'_highest_and_lowest_ionisation_energies": [3.5e-16, 3.7e-16]}, "kT = 3 eV": {"value": 2.8e-15, "with_the_methods'_highest_and_lowest_ionisation_energies": [2.7e-15, 2.8e-15]}, "kT = 5 eV": {"value": 1.8e-14, "with_the_methods'_highest_and_lowest_ionisation_energies": [1.8e-14, 1.8e-14]}, "kT = 10 eV": {"value": 9.3e-14, "with_the_methods'_highest_and_lowest_ionisation_energies": [9.3e-14, 9.3e-14]}}, "on_G₀W₀'s_levels": {"G₀W₀_levels_[binding_eV,kinetic_eV,electrons,make-up]": [[8.0, 26.6, 1, "67% Hf 5d, 29% Hf 6s"], [12.2, 23.6, 2, "100% Cl 3p"], [12.6, 22.8, 10, "93% Cl 3p"], [13.4, 25.3, 4, "80% Cl 3p"], [14.1, 23.6, 2, "83% Cl 3p"], [24.9, 15.8, 6, "89% Cl 3s"], [42.3, 43.3, 4, "98% Hf 5p", "DFT's"], [42.7, 42.8, 2, "97% Hf 5p", "DFT's"], [74.7, 33.6, 2, "99% Hf 5s", "DFT's"]], "BEB_cross_section_Å²": {"10 eV": 0.251, "12 eV": 0.488, "15 eV": 2.43, "20 eV": 6.16, "30 eV": 10.7, "50 eV": 14.0, "70 eV": 14.5, "100 eV": 13.8, "200 eV": 10.6, "500 eV": 6.08, "1000 eV": 3.64}, "its_peak": {"eV": 67, "Å²": 14.5}, "BEB_rate_coefficient_for_Maxwellian_electrons_m³_per_s": {"kT = 2 eV": 4.4e-16, "kT = 3 eV": 3.4e-15, "kT = 5 eV": 2.2e-14, "kT = 10 eV": 1.1e-13}, "agreement": "Its first level, at 8.03 eV, is within 1% of ωB97M-V's vertical ionisation energy without its spin–orbit shift. Its peak is 12% above that on Hartree–Fock's levels, and its rate at kT = 3 eV is 23% above theirs."}, "in_ωB97M-V": {"dipole_moment_D": 0.0, "mean_polarisability_Å³": 12.6}, "atoms_in_ωB97X-D3(BJ)_Å": "Hf 0.000 0.000 0.000; Cl 0.528 -2.262 0.124; Cl -2.107 0.665 -0.728; Cl 1.579 1.600 0.598", "run_times": ["ωB97X-D3(BJ) relaxations of a neutral species, with its vibrations, and its single points in four functionals and with spin–orbit coupling, and its ions at that structure, its Hartree–Fock orbitals and its dipole in small fields, in PySCF (4 atoms): 545 s on 4 vCPUs (AMD EPYC).", "ωB97X-D3(BJ) single points of a neutral and its cation, with the neutral's Hartree–Fock orbitals and G0W0 levels, in PySCF (4 atoms): 40 s on 4 vCPUs (AMD EPYC)."]}